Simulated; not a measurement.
{"formula": "Y4Pd3Ge", "space_group": "Pmm2", "property": "optical response and colour of a metal", "method": {"name": "r²SCAN", "program": "dft", "known_error": "In our tests on 21 metals, its reflectance near 633 nm missed the measured one by 4 percentage points in the median, but by 19 to 28 in copper, TiN and AuAl₂, and in an earlier test by 38 in VN."}, "notes": ["The spectrum is that of independent particles, without local fields or spin–orbit coupling. The free electrons' damping isn't calculated, but taken as 0.1 eV. The transitions between bands are smeared by 0.1 eV, and their lifetimes, which would smooth peaks and dips, are left out.", "A reflectance is a flat surface's at normal incidence, and the colour is that of its mirror reflection in daylight. They and ε are means over polarisations. The film is free-standing and has that mean ε, and the sunlight is AM1.5G. The sphere is far smaller than the wavelength, and a value for a range is a mean over photon energy.", "The lowest plasmon is taken as the first energy at which ε₁ rises through zero with an ε₂ under 2, or under 5 if that zero is sharp. The strongest peak of energy loss can lie far higher. Over 8 eV ε₁ often grazes zero, so the plasmon can be many eV wide, and another zero could have counted. Its energy hasn't been tested against measurement."], "values": {"unscreened_plasma_energy_of_free_electrons_eV": 3.32, "least_unscreened_plasma_energy_over_polarisations_eV": 1.88, "polarisation_of_plasmon_and_onset": "along a", "lowest_plasmon_eV": 12.62, "interband_onset_eV": null, "reflectance_percent": {"450 nm": 44, "550 nm": 50, "633 nm": 53, "650 nm": 54}, "permittivity_at_633_nm": {"ε1": -3.1, "ε2": 14}, "interband_ε2": {"0.5 eV": 41, "0.75 eV": 32, "1 eV": 36, "1.25 eV": 27, "1.5 eV": 22, "2 eV": 13, "3 eV": 9.3, "5 eV": 7.3}, "plasmonic_quality_−ε1/ε2_at_633_nm": 0.22, "colour_CIELAB": {"L*": 75, "a*": 0, "b*": 6, "C*": 6}, "sunlight_absorbed_by_an_opaque_piece_percent": 45, "daylight_through_a_10_nm_film_percent": 33, "width_of_hyperbolic_range_eV": 0.0, "absorption_of_a_small_sphere_in_water_um2_per_um3": {"400 to 700 nm": 22, "700 to 1350 nm": 6.2}, "mean_interband_ε2_from_800_to_2500_nm": 31}, "structure": {"cell": {"a": 3.902, "b": 4.343, "c": 10.699}, "sites": [["Y", "1a", 0, 0, 0], ["Y", "1b", 0, 0.5, 0.2773], ["Y", "1c", 0.5, 0, 0.498], ["Y", "1d", 0.5, 0.5, 0.7749], ["Pd", "1a", 0, 0, 0.7217], ["Pd", "1b", 0, 0.5, 0.5534], ["Pd", "1c", 0.5, 0, 0.2185], ["Ge", "1d", 0.5, 0.5, 0.0546]], "relaxed_in": "r²SCAN", "starting_structure": "a calculated one from the Alexandria database"}, "ground_state": {"method": "r²SCAN", "program": "dft", "energy_above_hull_meV_per_atom": 24, "magnetic_order": "none"}, "notes_on_the_results": {"notes": ["The free electrons' plasma energy is 3.32 eV (4.0 along a, 3.7 along b and 1.9 along c). The plasmon is given for light polarised along a, where the crystal conducts best. That polarisation's ε₁ first rises through zero at 2.09 eV, but with an ε₂ of 12 that is too damped to count as a plasmon. The lowest zero that is sharp, or has little loss, is the plasmon at 12.62 eV.", "For light polarised along a, the ε₂ of the transitions between bands is already over 1 at 0.3 eV, the lowest energy that is looked at, so no onset is given. A clear window, in which it stays under 1 just above the plasmon, is looked for only where the plasmon lies under 5 eV.", "At 633 nm, depending on the polarisation, it reflects 49% along a, 51% along b and 58% along c, a contrast of 9 points.", "The absorption of a small sphere of it in water has no strong, clear peak between 0.5 and 5 eV, but rises to 65 μm² per μm³ by 5 eV. The sphere's plasmon needs ε₁ near −3.5 and a small ε₂.", "From 0.3 eV, the lowest energy that is looked at, to 1.38 eV, ε₁ is negative for one polarisation and positive for another, and that is the widest of several such stretches. But to count as hyperbolic it has to be larger in size than ε₂ in both, and no such range is 0.05 eV wide. Within that stretch it comes nearest at 0.74 eV, where ε is −17 + 34i along a, −2.8 + 32i along b and 18 + 37i along c."]}, "run_times": {"this_property": ["r²SCAN single point with independent-particle optics (8 atoms, 336 k-points, 168-point k-mesh for the optics, 145 bands, k·p interpolation between the k-points): 2.0 min on 4 vCPUs (AMD EPYC)."]}}